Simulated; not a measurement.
{"formula": "Pb2WF8", "space_group": "P-1", "property": "Bader charges", "method": {"name": "r²SCAN+U+rVV10 (U = 3 eV on W), with Bader's analysis of the density", "program": "our DFT code", "known_error": "In our tests on over 100 crystals, our DFT code's and VASP's mean charges of an element differed by 0.01 e in the median, and by about 0.3 e at most, in perchlorates, where our DFT code's match a calculation with all the electrons."}, "notes": ["A Bader charge is not an oxidation state: in a salt it's usually smaller, and in an alloy it also counts how the atoms share the space.", "Our own script averages the atoms' charges, and gives any maximum of the density on a bond between two like atoms of a non-metal or metalloid to those atoms.", "The values leave out spin–orbit coupling.", "The remaining notes are on the crystal's structure and ground state.", "The magnetic orders were compared without spin–orbit coupling, which is strong on W, and can change which is lowest.", "r²SCAN+U+rVV10 can choose the wrong magnetic order, or give one to a crystal that really has none."], "caution": "The crystal's structure or ground state is in some doubt; see the notes after the results.", "values": {"mean_charges_e": {"Pb": 1.63, "W": 2.75, "F": -0.75}, "mean_basin_volumes_Å3": {"Pb": 20.8, "W": 11.1, "F": 13.0}}, "structure": {"cell": {"a": 4.674, "b": 5.149, "c": 7.247, "alpha": 108.79, "beta": 105.21, "gamma": 94.09}, "sites": [["Pb", "2i", 0.3244, 0.3305, 0.6507], ["W", "1a", 0, 0, 0], ["F", "2i", 0.2327, -0.0011, 0.2801], ["F", "2i", 0.2589, 0.8063, 0.852], ["F", "2i", 0.2411, 0.5991, 0.4498], ["F", "2i", 0.2288, 0.3562, 0.0358]], "relaxed_in": "r²SCAN+U+rVV10 (U = 3 eV on W)", "starting_structure": "a calculated one from the Alexandria database"}, "ground_state": {"method": "r²SCAN+U+rVV10", "program": "our DFT code", "energy_above_hull_meV_per_atom": 0, "magnetic_order": "antiferromagnetic", "kind_of_order_is_decided_in_this_method": false}, "notes_on_the_results": {"notes": ["The remaining notes are on the crystal's structure and ground state.", "The crystal's relaxation moved far from the starting structure.", "The magnetic order is undecided, since the lowest states are too close to rank with confidence.", "The gap depends on the order: in r²SCAN+U+rVV10 and on the same k-points, another state, with a net moment of 2.0 μB per formula unit, has a gap that is 0.18 eV narrower.", "The gap in r²SCAN+U+rVV10 may be too narrow, but a U on Mo or W can also open a gap in a crystal that is really a metal."]}, "run_times": {"this_property": ["Our DFT code, r²SCAN+U+rVV10 single point with Bader charges (22 atoms, 140 k-points, spin-polarised): 41 s on 16 vCPUs (Intel Xeon)."]}}